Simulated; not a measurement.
{"formula": "HfNb2Ga4", "space_group": "I4/mmm", "property": "relaxed structure and formation energy", "method": {"name": "r²SCAN", "program": "dft", "known_error": "On alloys and other crystals with few anions or none in our tests, it missed measured formation enthalpies by 0.05 eV per atom and volumes by 1.5% on average. Its competing phases and elements may have used any of our builds. Put on one zero, their energies agreed within 0.13 meV per atom in nine of ten, but about one magnetic run in fifty ended in another state."}, "notes": ["A learned potential took the relaxation's first steps, and DFT finished it. No distortion of lower symmetry was looked for, except any that an order of spins or orbitals brings, so the crystal may be unstable against one.", "The values with spin–orbit coupling rest on a further run, with no atom moved. All the others leave it out.", "The hull is built from a list of measured and predicted phases of these elements, in the same method. Most of those were relaxed by a learned potential and then loosely by DFT, which in a few left the potential's cell as it was.", "In our tests the cohesive energies of 22 transition metals missed by 0.4 eV per atom on average, and a compound carries its elements' errors in proportion.", "The states at the Fermi level are averaged over about 0.1 eV.", "The formation energy is relative to hcp Hf, bcc Nb and α-Ga.", "Our list of phases has no other structure of this formula, so none was compared."], "values": {"formation_energy_eV_per_atom": -0.441, "energy_above_hull_meV_per_atom": 21, "cohesive_energy_eV_per_atom": 4.81, "band_gap_eV": 0.0, "states_at_fermi_level_per_eV_per_atom": 0.23, "unenhanced_sommerfeld_coefficient_mJ_per_K2_per_mol_of_atoms": 0.54, "density_g_per_cm3": 9.02, "volume_Å3_per_atom": 16.91, "magnetic_order": "none", "formation_energy_with_spin_orbit_eV_per_atom": -0.442, "band_gap_with_spin_orbit_eV": 0.0, "states_at_fermi_level_with_spin_orbit_per_eV_per_atom": 0.22, "dimensions_of_bonding": 3, "is_polar": false, "nearest_neighbours_Å": {"Ga–Ga": 2.57, "Nb–Ga": 2.74, "Hf–Ga": 2.81}, "neighbours": {"Hf": "12 Ga (4 at 2.81 and 8 at 3.31 Å) and 8 Nb at 3.55 Å", "Nb": "8 Ga at 2.74 Å, 2 Nb at 2.76 Å and 4 Hf at 3.55 Å", "Ga": "4 Ga (2 at 2.57 and 2 at 2.94 Å), 4 Nb at 2.74 Å and 3 Hf (1 at 2.81 and 2 at 3.31 Å)"}, "lowest_mixture_of_other_formulas": [{"formula": "NbGa2", "space_group": "Pnma", "share_of_atoms": 0.375, "formation_energy_eV_per_atom": -0.378, "structure_is_by_analogy": true}, {"formula": "Hf2Ga3", "space_group": "Fdd2", "share_of_atoms": 0.357, "formation_energy_eV_per_atom": -0.561, "structure_is_from": "the Materials Project"}, {"formula": "Nb3Ga2", "space_group": "P4/mbm", "share_of_atoms": 0.268, "formation_energy_eV_per_atom": -0.449, "structure_is_from": "the Materials Project"}], "energy_above_that_mixture_meV_per_atom": 21}, "structure": {"cell": {"a": 6.547, "c": 5.523}, "sites": [["Hf", "2a", 0, 0, 0], ["Nb", "4d", 0, 0.5, 0.25], ["Ga", "8h", 0.3039, 0.3039, 0]], "relaxed_in": "r²SCAN", "before_relaxation": {"source": "a calculated one from the Alexandria database", "space_group": "I4/mmm", "cell": {"a": 6.59, "c": 5.576}, "sites": [["Hf", "2a", 0, 0, 0], ["Nb", "4d", 0, 0.5, 0.25], ["Ga", "8h", 0.3029, 0.3029, 0]]}}, "notes_on_the_results": {"notes": ["The relaxed crystal is itself among the listed phases, one built by analogy with a form of HfV₂Ga₄.", "No lower state came from starting with parallel spins.", "Its electrons could fill whole bands, but these overlap the next by at least 0.75 eV."]}, "run_times": {"relaxation_and_ground_state": ["The learned potential PET-MAD, first guess at the structure, which DFT may not use (7 atoms): 17 s on 4 vCPUs (Intel Xeon).", "r²SCAN single point, 5 runs (7 atoms): from 7 s (256 k-points, light settings) to 12 s (256 k-points, spin-polarised, light settings) on 4 vCPUs (AMD EPYC), summing to 50 s.", "r²SCAN relaxation (7 atoms, 7×7×7 k-mesh, 5 steps): 15 s on 4 vCPUs (AMD EPYC).", "r²SCAN single point with band energies, 3 runs (7 atoms, 360 k-points): from 9 s (bands at 17 k-points) to 19 s (bands at 163 k-points) on 4 vCPUs (AMD EPYC), summing to 40 s.", "r²SCAN single point with band energies (7 atoms, 360 k-points, bands at 570 k-points): 15 s on 16 vCPUs (AMD EPYC).", "r²SCAN single point with density of states (7 atoms, 192 k-points, 1,536-point k-mesh for the density of states): 15 s on 4 vCPUs (AMD EPYC).", "r²SCAN+SOC single point with density of states (7 atoms, 192 k-points, 1,536-point k-mesh for the density of states): 18 s on 16 vCPUs (AMD EPYC).", "Together these used 18 vCPU-minutes."]}}